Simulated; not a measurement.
{"formula": "MgCd2Se3", "space_group": "Imm2", "property": "quasiparticle band gap", "method": {"name": "G₀W₀ from r²SCAN, without phonons or spin–orbit coupling, but for the values that name the coupling", "program": "dft", "known_error": "In our tests on 44 semiconductors without heavy atoms, none an oxide, G₀W₀ from r²SCAN missed the measured band gap by 0.15 eV on average, and was more often too wide."}, "notes": ["For the gap with spin–orbit coupling, each band edge is moved as the coupling moves it in r²SCAN.", "The DFT code gives the quasiparticle levels, and our own scripts extrapolate them in plane waves and k-points and interpolate them onto a denser mesh of k-points."], "structure": {"cell": {"a": 4.279, "b": 12.809, "c": 6.035}, "sites": [["Mg", "2a", 0, 0, 0], ["Cd", "4d", 0, 0.3343, 0.9967], ["Se", "2b", 0, 0.5, 0.7349], ["Se", "4d", 0, 0.1628, 0.7537]], "relaxed_in": "r²SCAN+rVV10", "starting_structure": "a calculated one from the Alexandria database"}, "values": {"band_gap_eV": 2.59, "gap_type": "direct", "valence_top_at": "Γ", "conduction_bottom_at": "Γ", "least_direct_gap_eV": 2.59, "numerical_error_eV": 0.08, "quasiparticle_weight_at_valence_top": 0.77, "quasiparticle_weight_at_conduction_bottom": 0.81, "gap_between_the_same_states_in_r²SCAN_eV": 1.74, "gap_between_the_same_states_with_bare_exchange_eV": 7.6, "band_gap_with_spin_orbit_eV": 2.49, "least_direct_gap_with_spin_orbit_eV": 2.49}, "ground_state": {"method": "r²SCAN+rVV10", "program": "dft", "energy_above_hull_meV_per_atom": 9, "band_gap_eV": 1.69, "magnetic_order": "none"}, "notes_on_the_results": {"notes": ["G₀W₀ starts from r²SCAN without rVV10, whose gap on this structure is 1.74 eV.", "On 36 k-points, with the screening and the empty bands cut off at 100 eV, G₀W₀'s gap is an unconverged 2.40 eV. Extrapolating the mesh, from 16 and 36 points, changes that by +0.07 eV. Extrapolating the basis, by runs with harder PAW files and cutoffs of up to 260 eV on a coarser mesh, and by a remainder that is fitted to higher cutoffs in small cells, changes it by +0.13 eV. The numerical error is about ±0.08 eV, mostly from the k-mesh."]}, "run_times": {"this_property": ["G₀W₀@r²SCAN quasiparticle energies with their ground state, 5 runs (6 atoms): from 11 s (2×2×2 k-mesh, 424 bands, 100 eV screening cutoff) to 35 s (36 k-points, 424 bands, 100 eV screening cutoff) on 4 vCPUs (AMD EPYC), summing to 1.8 min.", "G₀W₀@r²SCAN quasiparticle energies with their ground state (6 atoms, 2×2×2 k-mesh, 1,623 bands, 260 eV screening cutoff): 27 s on 16 vCPUs (AMD EPYC).", "r²SCAN+rVV10 single point with band energies (6 atoms, 72 k-points, bands at 10 k-points): 7 s on 4 vCPUs (AMD EPYC).", "r²SCAN single point, 2 runs (6 atoms): 7 s (72 k-points) and 16 s (240 k-points) on 4 vCPUs.", "r²SCAN single point with band energies, 2 runs (6 atoms, 72 k-points): 9 s (bands at 4 k-points) and 18 s (bands at 78 k-points) on 4 vCPUs (AMD EPYC).", "r²SCAN+SOC single point with band energies (6 atoms, 72 k-points, with a search for the band edges over many further k-points): 15 s on 16 vCPUs (AMD EPYC).", "Together these used 22 vCPU-minutes."]}}